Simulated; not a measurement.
{"material": "Ni(111) on C(111) (diamond structure)", "family": "metal films on covalent crystals", "design": {"metal": "Ni(111)", "substrate": "diamond(111)"}, "interface": "Ni(111) on C(111) (diamond structure)", "metal_structure": "fcc", "model": "A clean film on a clean face, at 0 K. It is strained to a common cell with at least six of its atoms to a layer, and never to a smaller one or a multiple of that, even where the two lattices match, so it usually meets the face at many different sites. The work of adhesion is the work to part them, or twice the metal's surface energy if that is less. The contact angle follows from it by the Young–Dupré equation.", "method": "r²SCAN+rVV10 with PAW at 450 eV, in the DFT code. The learned potential PET-MAD searched for the face's reconstruction and the film's placing, and DFT relaxed the lowest that it found, with the ceramic's lower half held and the film's outer layers rigid. There is no dipole correction. The ceramic's surface energy is for a slab 32 Å thick, with four times the layers of the one under the film and all its atoms free, by r²SCAN+rVV10, with its own PAW datasets and a smooth cutoff centred on 450 eV, with a dipole correction and 0.05 eV of smearing. A slab half as thick gives the same within 1%. Each material's crystal, the ceramic's surface energy, the metal's and an insulator's band edges were calculated once beforehand, and aren't among this design's timed runs. The crystals and edges are from the DFT code, and a surface energy whose method isn't given above is from the DFT code.", "check_against_measurements": {"summary": "This method failed its check. The work of adhesion was compared with published wetting, mostly read at second hand. Nearly all is of liquid drops, whose works were divided by 0.78, the median ratio of the liquids' measured tensions to the calculated surface energies. On 27 pairs, changes were 0.65 J/m² off, where 0.45 was allowed and predicting none gives 0.61, and the values were 0.7 J/m² too high on average, perhaps because the measured faces were oxidised. Changes of metal on one crystal were 0.44 off, against 0.70, and changes of crystal 0.92, against 0.36. The angle was not scored, and the height and the barrier are unchecked. Only six of the listed crystals were compared, and no film of Sb, Bi or a compound.", "properties": {}}, "warnings": ["The pair was screened for reactions by a potential with no spin, which can miss this metal's."], "caution": "Some of these results are doubtful; see the notes after them.", "work_of_adhesion_J_per_m2": 2.25, "work_to_part_J_per_m2": 2.25, "work_to_part_before_sides_relax_J_per_m2": 2.98, "work_to_part_by_PET_MAD_J_per_m2": 1.9, "given_back_as_sides_relax_J_per_m2": {"film": 0.08, "ceramic": 0.64}, "contact_angle_degrees": 95, "metal_surface_energy_J_per_m2": 2.47, "ceramic_surface_energy_mean_of_both_faces_J_per_m2": 4.15, "first_layer_above_highest_ceramic_atom_angstrom": 1.86, "first_layer_to_nearest_ceramic_atom": {"Ni–C": {"least_angstrom": 1.94, "mean_angstrom": 2.19, "film_atoms": 13, "film_atoms_near_the_least": 9, "near_means_within_angstrom": 0.35}}, "in_the_top_angstrom_of_a_cell_of_the_bare_face": "4 C", "area_angstrom2": 65.8, "film_principal_strains": [-0.0138, -0.0138], "angle_as_laid_between_film_shortest_in_plane_bond_and_face_shortest_repeat_degrees": 16.1, "k_mesh": [4, 4, 1], "electron_barrier_with_HSE06_edges_eV": 3.91, "ceramic_HSE06_gap_on_its_mesh_eV": 5.34, "barrier_range_over_the_middle_atoms_eV": 0.26, "barrier_definition": "The bulk's HSE06 conduction edge, lined up on the electrostatic potential at the slab's middle atoms, less the slab's r²SCAN+rVV10 Fermi level. The range is the span of those atoms' line-ups. That span is between single sites of a thin, relaxed slab, and isn't the mean's error. In 173 test designs the innermost atoms alone moved the mean by at most about 0.25 eV.", "bulk_HSE06_and_r2SCAN_edges_seconds_on_16_CPUs": 7, "structure_relaxed_by_PET_MAD": {"cell_angstrom": [[7.548, 4.358, 0.0], [-0.0, 8.715, 0.0], [0.0, 0.0, 26.153]], "elements": ["C", "C", "C", "C", "C", "C", "C", "C", "C", "C", "C", "C", "C", "C", "C", "C", "C", "C", "C", "C", "C", "C", "C", "C", "C", "C", "C", "C", "C", "C", "C", "C", "C", "C", "C", "C", "C", "C", "C", "C", "C", "C", "C", "C", "C", "C", "C", "C", "C", "C", "C", "C", "C", "C", "C", "C", "C", "C", "C", "C", "C", "C", "C", "C", "C", "C", "C", "C", "C", "C", "C", "C", "C", "C", "C", "C", "C", "C", "C", "C", "C", "C", "C", "C", "C", "C", "C", "C", "C", "C", "C", "C", "C", "C", "C", "C", "Ni", "Ni", "Ni", "Ni", "Ni", "Ni", "Ni", "Ni", "Ni", "Ni", "Ni", "Ni", "Ni", "Ni", "Ni", "Ni", "Ni", "Ni", "Ni", "Ni", "Ni", "Ni", "Ni", "Ni", "Ni", "Ni", "Ni", "Ni", "Ni", "Ni", "Ni", "Ni", "Ni", "Ni", "Ni", "Ni", "Ni", "Ni", "Ni", "Ni", "Ni", "Ni", "Ni", "Ni", "Ni", "Ni", "Ni", "Ni", "Ni", "Ni", "Ni", "Ni"], "positions_angstrom": [[3.088, 9.838, 5.502], [4.346, 3.302, 5.502], [5.604, 5.48, 5.502], [6.862, 7.659, 5.502], [0.572, 5.48, 5.502], [1.83, 7.659, 5.502], [5.7, 9.783, 6.195], [6.958, 11.962, 6.195], [0.668, 1.068, 6.195], [1.926, 3.247, 6.195], [3.184, 5.425, 6.195], [4.442, 7.604, 6.195], [1.863, 9.094, 5.5], [3.121, 2.557, 5.5], [4.379, 4.736, 5.5], [5.637, 6.915, 5.5], [6.895, 9.094, 5.5], [0.605, 6.915, 5.5], [4.274, 9.154, 6.2], [5.532, 11.333, 6.2], [6.79, 4.796, 6.2], [0.5, 2.618, 6.2], [1.758, 4.796, 6.2], [3.016, 6.975, 6.2], [1.195, 0.762, 7.734], [2.453, 2.941, 7.734], [3.711, 5.12, 7.734], [4.969, 7.299, 7.734], [6.227, 9.478, 7.734], [7.485, 11.657, 7.734], [3.811, 9.421, 7.754], [5.069, 11.6, 7.754], [6.327, 5.063, 7.754], [0.037, 2.884, 7.754], [1.295, 5.063, 7.754], [2.553, 7.242, 7.754], [0.0, 0.0, 8.259], [1.258, 2.179, 8.259], [2.516, 4.358, 8.259], [3.774, 6.537, 8.259], [5.032, 8.715, 8.259], [6.29, 10.894, 8.259], [2.516, 8.715, 8.259], [3.774, 2.179, 8.259], [5.032, 4.358, 8.259], [6.29, 6.537, 8.259], [-0.0, 4.358, 8.259], [1.258, 6.537, 8.259], [-0.003, 0.002, 9.911], [1.255, 2.181, 9.911], [2.512, 4.36, 9.915], [3.771, 6.538, 9.913], [5.028, 8.717, 9.909], [6.287, 10.896, 9.911], [2.508, 8.72, 9.739], [3.767, 2.184, 9.742], [5.025, 4.362, 9.744], [6.284, 6.541, 9.743], [-0.009, 4.363, 9.742], [1.25, 6.541, 9.743], [2.566, 10.14, 10.314], [3.824, 3.603, 10.319], [5.085, 5.781, 10.316], [6.337, 7.961, 10.318], [0.048, 5.782, 10.318], [1.306, 7.961, 10.314], [4.985, 10.196, 10.34], [6.242, 3.659, 10.342], [7.504, 5.837, 10.344], [1.207, 3.66, 10.342], [2.467, 5.839, 10.344], [3.726, 8.017, 10.34], [1.975, 1.788, 12.743], [3.189, 3.968, 12.696], [4.44, 6.136, 12.685], [5.704, 8.294, 12.746], [6.957, 10.504, 12.703], [0.69, 8.338, 12.72], [4.513, 10.459, 11.833], [5.766, 3.934, 11.846], [7.027, 6.116, 11.845], [0.73, 3.935, 11.841], [1.981, 6.123, 11.854], [3.242, 8.296, 11.832], [0.61, 1.131, 12.752], [1.876, 3.292, 12.69], [3.136, 5.457, 12.679], [4.342, 7.64, 12.738], [5.622, 9.804, 12.724], [6.903, 11.991, 12.69], [3.069, 9.85, 11.825], [4.334, 3.304, 11.848], [5.585, 5.492, 11.836], [6.833, 7.669, 11.836], [0.547, 5.492, 11.845], [1.8, 7.685, 11.829], [9.789, 16.928, 14.524], [11.537, 18.696, 14.515], [5.784, 16.073, 14.56], [11.026, 21.022, 14.554], [7.514, 17.669, 14.734], [5.17, 18.401, 14.609], [10.325, 14.608, 14.57], [9.247, 19.317, 14.706], [6.908, 20.007, 14.525], [4.537, 11.967, 14.685], [8.637, 21.611, 14.605], [6.276, 13.628, 14.751], [8.016, 15.22, 14.568], [10.754, 15.961, 16.65], [4.94, 13.306, 16.663], [6.696, 14.992, 16.643], [4.383, 15.644, 16.628], [8.454, 16.63, 16.625], [6.112, 17.329, 16.668], [11.348, 22.353, 16.62], [10.195, 18.305, 16.632], [7.868, 19.011, 16.66], [5.541, 19.68, 16.648], [9.629, 20.678, 16.636], [7.282, 12.618, 16.663], [9.02, 14.286, 16.651], [4.186, 10.613, 18.652], [5.928, 12.289, 18.652], [7.67, 13.965, 18.652], [5.348, 14.636, 18.652], [9.412, 15.641, 18.652], [7.089, 16.312, 18.652], [4.767, 16.982, 18.652], [11.154, 17.317, 18.652], [8.831, 17.988, 18.652], [6.509, 18.658, 18.652], [10.573, 19.664, 18.652], [8.251, 20.334, 18.652], [9.992, 22.01, 18.652], [9.799, 16.982, 20.653], [11.541, 18.658, 20.653], [5.735, 15.976, 20.653], [10.96, 21.005, 20.653], [7.476, 17.652, 20.653], [5.154, 18.323, 20.653], [10.38, 14.636, 20.653], [9.218, 19.328, 20.653], [6.896, 19.999, 20.653], [4.574, 11.954, 20.653], [8.638, 21.675, 20.653], [6.315, 13.63, 20.653], [8.057, 15.306, 20.653]]}, "structure_relaxed_by_DFT": {"cell_angstrom": [[7.548, 4.358, 0.0], [-0.0, 8.715, 0.0], [0.0, 0.0, 26.153]], "elements": ["C", "C", "C", "C", "C", "C", "C", "C", "C", "C", "C", "C", "C", "C", "C", "C", "C", "C", "C", "C", "C", "C", "C", "C", "C", "C", "C", "C", "C", "C", "C", "C", "C", "C", "C", "C", "C", "C", "C", "C", "C", "C", "C", "C", "C", "C", "C", "C", "C", "C", "C", "C", "C", "C", "C", "C", "C", "C", "C", "C", "C", "C", "C", "C", "C", "C", "C", "C", "C", "C", "C", "C", "C", "C", "C", "C", "C", "C", "C", "C", "C", "C", "C", "C", "C", "C", "C", "C", "C", "C", "C", "C", "C", "C", "C", "C", "Ni", "Ni", "Ni", "Ni", "Ni", "Ni", "Ni", "Ni", "Ni", "Ni", "Ni", "Ni", "Ni", "Ni", "Ni", "Ni", "Ni", "Ni", "Ni", "Ni", "Ni", "Ni", "Ni", "Ni", "Ni", "Ni", "Ni", "Ni", "Ni", "Ni", "Ni", "Ni", "Ni", "Ni", "Ni", "Ni", "Ni", "Ni", "Ni", "Ni", "Ni", "Ni", "Ni", "Ni", "Ni", "Ni", "Ni", "Ni", "Ni", "Ni", "Ni", "Ni"], "positions_angstrom": [[3.088, 9.838, 5.502], [4.346, 3.302, 5.502], [5.604, 5.48, 5.502], [6.862, 7.659, 5.502], [0.572, 5.48, 5.502], [1.83, 7.659, 5.502], [5.7, 9.783, 6.195], [6.958, 11.962, 6.195], [0.668, 1.068, 6.195], [1.926, 3.247, 6.195], [3.184, 5.425, 6.195], [4.442, 7.604, 6.195], [1.863, 9.094, 5.5], [3.121, 2.557, 5.5], [4.379, 4.736, 5.5], [5.637, 6.915, 5.5], [6.895, 9.094, 5.5], [0.605, 6.915, 5.5], [4.274, 9.154, 6.2], [5.532, 11.333, 6.2], [6.79, 4.796, 6.2], [0.5, 2.618, 6.2], [1.758, 4.796, 6.2], [3.016, 6.975, 6.2], [1.195, 0.762, 7.734], [2.453, 2.941, 7.734], [3.711, 5.12, 7.734], [4.969, 7.299, 7.734], [6.227, 9.478, 7.734], [7.485, 11.657, 7.734], [3.811, 9.421, 7.754], [5.069, 11.6, 7.754], [6.327, 5.063, 7.754], [0.037, 2.884, 7.754], [1.295, 5.063, 7.754], [2.553, 7.242, 7.754], [0.0, 0.0, 8.259], [1.258, 2.179, 8.259], [2.516, 4.358, 8.259], [3.774, 6.537, 8.259], [5.032, 8.715, 8.259], [6.29, 10.894, 8.259], [2.516, 8.715, 8.259], [3.774, 2.179, 8.259], [5.032, 4.358, 8.259], [6.29, 6.537, 8.259], [0.0, 4.358, 8.259], [1.258, 6.537, 8.259], [-0.002, 0.002, 9.905], [1.256, 2.18, 9.905], [2.513, 4.36, 9.909], [3.772, 6.538, 9.908], [5.03, 8.717, 9.904], [6.288, 10.896, 9.906], [2.508, 8.721, 9.736], [3.766, 2.184, 9.738], [5.024, 4.362, 9.74], [6.283, 6.542, 9.738], [-0.01, 4.363, 9.738], [1.249, 6.541, 9.739], [2.566, 10.14, 10.315], [3.826, 3.602, 10.319], [5.086, 5.782, 10.316], [6.338, 7.961, 10.316], [0.049, 5.78, 10.317], [1.308, 7.961, 10.314], [4.984, 10.196, 10.339], [6.242, 3.66, 10.342], [7.502, 5.838, 10.343], [1.206, 3.66, 10.34], [2.466, 5.84, 10.345], [3.726, 8.017, 10.341], [1.969, 1.787, 12.734], [3.183, 3.969, 12.684], [4.449, 6.134, 12.677], [5.709, 8.298, 12.73], [6.959, 10.507, 12.686], [0.694, 8.335, 12.703], [4.515, 10.458, 11.832], [5.771, 3.933, 11.844], [7.034, 6.114, 11.838], [0.734, 3.932, 11.836], [1.986, 6.12, 11.847], [3.247, 8.293, 11.832], [0.616, 1.122, 12.736], [1.873, 3.291, 12.682], [3.139, 5.456, 12.679], [4.356, 7.636, 12.733], [5.625, 9.803, 12.709], [6.908, 11.988, 12.682], [3.073, 9.848, 11.824], [4.336, 3.304, 11.842], [5.589, 5.491, 11.831], [6.837, 7.667, 11.829], [0.55, 5.489, 11.838], [1.805, 7.681, 11.824], [9.805, 16.928, 14.522], [11.532, 18.683, 14.517], [5.764, 16.054, 14.553], [11.019, 21.019, 14.555], [7.515, 17.65, 14.699], [5.177, 18.38, 14.597], [10.338, 14.606, 14.568], [9.249, 19.314, 14.689], [6.908, 20.0, 14.524], [4.55, 11.949, 14.681], [8.638, 21.617, 14.591], [6.284, 13.63, 14.702], [8.036, 15.227, 14.565], [10.775, 15.966, 16.642], [4.956, 13.306, 16.639], [6.703, 14.976, 16.618], [4.388, 15.646, 16.62], [8.457, 16.628, 16.609], [6.13, 17.318, 16.656], [11.352, 22.342, 16.612], [10.195, 18.312, 16.62], [7.871, 19.0, 16.637], [5.544, 19.672, 16.635], [9.621, 20.671, 16.623], [7.28, 12.622, 16.643], [9.033, 14.292, 16.641], [4.194, 10.61, 18.644], [5.936, 12.286, 18.644], [7.677, 13.963, 18.644], [5.355, 14.633, 18.644], [9.419, 15.639, 18.644], [7.097, 16.309, 18.644], [4.774, 16.98, 18.644], [11.161, 17.315, 18.644], [8.839, 17.985, 18.644], [6.516, 18.656, 18.644], [10.58, 19.661, 18.644], [8.258, 20.332, 18.644], [10.0, 22.008, 18.644], [9.806, 16.98, 20.645], [11.548, 18.656, 20.645], [5.742, 15.974, 20.645], [10.968, 21.002, 20.645], [7.484, 17.65, 20.645], [5.162, 18.32, 20.645], [10.387, 14.633, 20.645], [9.226, 19.326, 20.645], [6.903, 19.996, 20.645], [4.581, 11.951, 20.645], [8.645, 21.672, 20.645], [6.323, 13.627, 20.645], [8.065, 15.303, 20.645]]}, "notes_on_the_results": {"warnings": ["The film lies on a thinner slab than the surface energy is for, and wasn't tried on a thicker one."]}, "run_times": ["search of a film's placings with PET-MAD (148 atoms): 104 s on 16 vCPUs (AMD EPYC).", "r²SCAN+rVV10 relaxation of a slab (148 atoms): 454 s on 60 vCPUs (AMD EPYC).", "r²SCAN+rVV10 relaxation of a slab, 4 runs (52 to 96 atoms): 117 to 418 s each on 16 vCPUs (AMD EPYC, Intel Xeon).", "r²SCAN+rVV10 levels of a slab (148 atoms): 149 s on 60 vCPUs (Intel Xeon)."]}